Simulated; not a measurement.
{"formula": "Ti3Fe2Co", "space_group": "P4/mmm", "property": "orbital make-up of the electronic states", "method": {"name": "r²SCAN, with Löwdin's projections of the states", "program": "our DFT code", "known_error": "In our tests on 61 crystals, our DFT code and VASP agreed within 0.05 eV on a centre and 1 point on a share nine times in ten, but another choice of orbitals often changes a share by 10 to 60% of itself, and typically moves a centre by 0.1 eV, or by 0.3 for an early metal's d and 0.7 for a metal's p."}, "notes": ["Our DFT code projects the states on free atoms' orbitals, made orthogonal by Löwdin's method, and our own script averages over energy, so counts and shares are approximate.", "A shell's centre is the mean energy of the middle 80% of its filled states, over all its element's atoms, and its marks are the means around their 10% and 90% points. Its count includes its share of the bonds, so a formally empty shell has one too.", "Energies are from the Fermi level, and states are counted down to −12 eV, or −17 for Ti 3d. A shell may have gaps between its marks, so its centre is a mean and needn't be a level. Weight in a distant band can pull a mark far out, and the centre too.", "Densities of states are of both spins, and are converged to about 5%, except beside narrow peaks and in dips. Those at the Fermi level are averaged over about 0.1 eV, so beside a steep edge they take in its tail.", "The rest of the states lies in shells that aren't named, such as most elements' outer s, or in no orbital, as between the atoms. Most metals' empty p shells aren't projected on, so their neighbours' counts and shares take in part of that weight.", "The remaining notes are on the crystal's structure and ground state.", "r²SCAN puts the magnetic metals Cr, Fe and Co too low in energy beside many of their compounds, so one that has been made can seem unstable, most of all where that element is among its competing phases.", "r²SCAN can give a metal moments that are too large, or that the real one lacks, and can choose the wrong order."], "values": {"filled_shells": {"Ti 3d": {"electrons_per_atom": 2.9, "centre_eV": -2.21, "lower_mark_eV": -3.9, "upper_mark_eV": -0.8}, "Fe 3d": {"electrons_per_atom": 6.9, "centre_eV": -1.91, "lower_mark_eV": -3.3, "upper_mark_eV": -0.7}, "Co 3d": {"electrons_per_atom": 7.8, "centre_eV": -2.48, "lower_mark_eV": -3.8, "upper_mark_eV": -1.2}}, "states_at_the_fermi_level_per_eV_per_atom": 0.48, "mean_states_per_eV_per_atom_in_ranges_from_the_fermi_level": {"−1.5 to 0 eV": 1.07, "−0.3 to 0 eV": 0.5, "0 to 0.3 eV": 0.49, "0 to 1.5 eV": 0.98}, "shares_at_the_fermi_level_percent": {"Ti 3d": 38, "Fe 3d": 31, "Co 3d": 7, "the rest": 23}, "states_at_the_fermi_level_per_eV_per_atom_of_its_element": {"Ti 3d": 0.36, "Fe 3d": 0.45, "Co 3d": 0.21}}, "structure": {"cell": {"a": 2.968, "c": 8.956}, "sites": [["Ti", "1a", 0, 0, 0], ["Ti", "2g", 0, 0, 0.3301], ["Fe", "2h", 0.5, 0.5, 0.1677], ["Co", "1d", 0.5, 0.5, 0.5]], "relaxed_in": "r²SCAN", "starting_structure": "a calculated one from the Alexandria database"}, "ground_state": {"method": "r²SCAN", "program": "our DFT code", "energy_above_hull_meV_per_atom": 7, "magnetic_order": "ferrimagnetic"}, "notes_on_the_results": {"notes": ["Within 1.5 eV of the Fermi level the density of states, per eV and atom and averaged over about 0.1 eV, is highest (2.14) at the lower end of that range. Within 1.5 eV of the Fermi level it is lowest (0.48) at the Fermi level."]}, "run_times": {"this_property": ["Our DFT code, r²SCAN single point with density of states (6 atoms, 576 k-points, 3,872-point k-mesh for the density of states, spin-polarised): 31 s on 16 vCPUs (AMD EPYC)."]}}